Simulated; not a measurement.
{"formula": "SrMg3Ag9", "space_group": "C2/m", "property": "relaxed structure and formation energy", "method": {"name": "r²SCAN", "program": "dft", "known_error": "On alloys and other crystals with few anions or none in our tests, it missed measured formation enthalpies by 0.05 eV per atom and volumes by 1.5% on average. Its competing phases and elements may have used any of our builds. Put on one zero, their energies agreed within 0.13 meV per atom in nine of ten, but about one magnetic run in fifty ended in another state."}, "notes": ["A learned potential took the relaxation's first steps, and DFT finished it. No distortion of lower symmetry was looked for, except any that an order of spins or orbitals brings, so the crystal may be unstable against one.", "The hull is built from a list of measured and predicted phases of these elements, in the same method. Most of those were relaxed by a learned potential and then loosely by DFT, which in a few left the potential's cell as it was.", "In our tests the cohesive energies of 22 transition metals missed by 0.4 eV per atom on average, and a compound carries its elements' errors in proportion.", "The states at the Fermi level are averaged over about 0.1 eV.", "A label such as Mg1 counts that element's sites, in the structure's order.", "The formation energy is relative to fcc Sr (ferromagnetic in r²SCAN, unlike the real metal; the moments lower that metal by about 8 meV per Sr atom), hcp Mg and fcc Ag.", "Our list of phases has no other structure of this formula, so none was compared."], "structure": {"cell": {"a": 5.58, "b": 13.652, "c": 7.228, "beta": 111.85}, "sites": [["Sr", "2a", 0, 0, 0], ["Mg", "2d", 0, 0.5, 0.5], ["Mg", "4e", 0.25, 0.25, 0], ["Ag", "2c", 0, 0, 0.5], ["Ag", "8j", 0.1066, 0.3886, 0.2203], ["Ag", "8j", 0.1703, 0.1761, 0.3522]], "relaxed_in": "r²SCAN", "before_relaxation": {"source": "a calculated one from the Alexandria database", "space_group": "C2/m", "cell": {"a": 5.652, "b": 13.741, "c": 7.283, "beta": 111.75}, "sites": [["Sr", "2a", 0, 0, 0], ["Mg", "2d", 0, 0.5, 0.5], ["Mg", "4e", 0.25, 0.25, 0], ["Ag", "2c", 0, 0, 0.5], ["Ag", "8j", 0.1045, 0.3889, 0.219], ["Ag", "8j", 0.1674, 0.1762, 0.35]]}}, "values": {"formation_energy_eV_per_atom": -0.121, "energy_above_hull_meV_per_atom": 63, "cohesive_energy_eV_per_atom": 2.64, "band_gap_eV": 0.0, "states_at_fermi_level_per_eV_per_atom": 0.32, "unenhanced_sommerfeld_coefficient_mJ_per_K2_per_mol_of_atoms": 0.75, "density_g_per_cm3": 7.35, "volume_Å3_per_atom": 19.65, "magnetic_order": "none", "dimensions_of_bonding": 3, "is_polar": false, "nearest_neighbours_Å": {"Mg–Ag": 2.77, "Ag–Ag": 2.81, "Sr–Ag": 3.37}, "neighbours": {"Sr": "14 Ag at 3.37 to 3.61 Å and 6 Mg (2 at 3.65 and 4 at 3.69 Å)", "Mg1": "10 Ag (4 at 2.77, 2 at 2.79 and 4 at 2.97 Å) and 2 Sr at 3.65 Å [icosahedron]", "Mg2": "8 Ag (4 at 2.78 and 4 at 2.92 Å), 2 Mg at 2.79 Å and 2 Sr at 3.69 Å [icosahedron]", "Ag1": "2 Mg at 2.79 Å, 8 Ag (4 at 2.81 and 4 at 2.93 Å) and 2 Sr at 3.61 Å [icosahedron]", "Ag2": "3 Mg (1 at 2.77 and 2 at 2.78 Å), 7 Ag at 2.81 to 3.06 Å and 2 Sr at 3.50 and 3.51 Å [distorted icosahedron]", "Ag3": "10 Ag at 2.83 to 3.50 Å, 3 Mg (2 at 2.92 and 1 at 2.97 Å) and 1 Sr at 3.37 Å"}, "lowest_mixture_of_other_formulas": [{"formula": "SrAg5", "space_group": "P6/mmm", "share_of_atoms": 0.462, "formation_energy_eV_per_atom": -0.181, "structure_is_from": "the Materials Project"}, {"formula": "MgAg", "space_group": "Pm-3m", "share_of_atoms": 0.385, "formation_energy_eV_per_atom": -0.211, "structure_is_from": "the Materials Project"}, {"formula": "MgAg3", "space_group": "Cmcm", "share_of_atoms": 0.154, "formation_energy_eV_per_atom": -0.13, "structure_is_by_analogy": true}], "energy_above_that_mixture_meV_per_atom": 63}, "notes_on_the_results": {"notes": ["No lower state came from starting with parallel spins."]}, "run_times": {"relaxation_and_ground_state": ["The learned potential PET-MAD, first guess at the structure, which DFT may not use (13 atoms): 12 s on 4 vCPUs (AMD EPYC).", "r²SCAN single point, 2 runs (13 atoms): 20 s (40 k-points, spin-polarised) and 22 s (160 k-points, light settings) on 4 vCPUs (Intel Xeon).", "r²SCAN single point, 3 runs (13 atoms): from 20 s to 33 s (both of those: 160 k-points, spin-polarised, light settings) on 16 vCPUs, summing to 80 s.", "r²SCAN relaxation (13 atoms, 192 k-points, 4 steps): 40 s on 16 vCPUs (Intel Xeon).", "r²SCAN single point with band energies (13 atoms, 192 k-points, bands at 267 k-points): 51 s on 16 vCPUs (Intel Xeon).", "Together these used 49 vCPU-minutes."]}}